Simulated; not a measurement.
{"formula": "YCo2Zn4", "space_group": "I4/mmm", "property": "relaxed structure and formation energy", "method": {"name": "r²SCAN", "program": "dft", "known_error": "On magnetic metals in our tests, it missed measured formation enthalpies by 0.08 eV per atom and volumes by 2% on average. Its competing phases and elements may have used any of our builds. Put on one zero, their energies agreed within 0.13 meV per atom in nine of ten, but about one magnetic run in fifty ended in another state."}, "notes": ["A learned potential took the relaxation's first steps, and DFT finished it. No distortion of lower symmetry was looked for, except any that an order of spins or orbitals brings, so the crystal may be unstable against one.", "The hull is built from a list of measured and predicted phases of these elements, in the same method. Most of those were relaxed by a learned potential and then loosely by DFT, which in a few left the potential's cell as it was.", "In our tests the cohesive energies of 22 transition metals missed by 0.4 eV per atom on average, and a compound carries its elements' errors in proportion.", "The states at the Fermi level are averaged over about 0.1 eV.", "The formation energy is relative to hcp Y (ferromagnetic in r²SCAN, unlike the real metal; the moments lower that metal by about 40 meV per Y atom), ferromagnetic fcc Co (lower in r²SCAN than its usual form) and hcp Zn.", "Our list of phases has no other structure of this formula, so none was compared.", "r²SCAN puts the magnetic metals Cr, Fe and Co too low in energy beside many of their compounds, so one that has been made can seem unstable, most of all where that element is among its competing phases. In our tests, the formation energies of CoSb, Co₂P, Zr₂Co, HfCo₂, FeGe, FeSi and Cr₃Si lay about 0.1 to 0.2 eV per atom above measured ones, but those of Pt's alloys with Cr or Fe (CrPt₃, FePt, FePt₃ and Fe₃Pt) lay about as far below.", "r²SCAN can give a metal moments that are too large, or that the real one lacks, and can choose the wrong order."], "structure": {"cell": {"a": 6.472, "c": 4.902}, "sites": [["Y", "2a", 0, 0, 0], ["Co", "4d", 0, 0.5, 0.25], ["Zn", "8h", 0.3069, 0.3069, 0]], "relaxed_in": "r²SCAN", "before_relaxation": {"source": "a calculated one from the Alexandria database", "space_group": "I4/mmm", "cell": {"a": 6.505, "c": 4.96}, "sites": [["Y", "2a", 0, 0, 0], ["Co", "4d", 0, 0.5, 0.25], ["Zn", "8h", 0.306, 0.306, 0]]}}, "values": {"formation_energy_eV_per_atom": -0.208, "energy_above_hull_meV_per_atom": 56, "cohesive_energy_eV_per_atom": 2.99, "band_gap_eV": 0.0, "states_at_fermi_level_per_eV_per_atom": 0.4, "unenhanced_sommerfeld_coefficient_mJ_per_K2_per_mol_of_atoms": 0.94, "density_g_per_cm3": 7.57, "volume_Å3_per_atom": 14.67, "magnetic_order": "antiferromagnetic", "kind_of_order_is_decided_in_this_method": true, "net_moment_μB_per_formula_unit": 0.0, "dimensions_of_bonding": 3, "is_polar": false, "nearest_neighbours_Å": {"Co–Co": 2.45, "Zn–Zn": 2.5, "Y–Zn": 2.81}, "neighbours": {"Y": "12 Zn (4 at 2.81 and 8 at 3.02 Å)", "Co": "2 Co at 2.45 Å and 8 Zn at 2.65 Å", "Zn": "4 Zn (2 at 2.50 and 2 at 2.66 Å), 4 Co at 2.65 Å and 3 Y (1 at 2.81 and 2 at 3.02 Å)"}, "shortest_distances_of_other_pairs_Å": {"Y–Co": 3.46}, "lowest_mixture_of_other_formulas": [{"formula": "Y3Zn11", "space_group": "Immm", "share_of_atoms": 0.5, "formation_energy_eV_per_atom": -0.381, "structure_is_from": "the Materials Project"}, {"formula": "Co", "share_of_atoms": 0.286}, {"formula": "YZn5", "space_group": "P6/mmm", "share_of_atoms": 0.214, "formation_energy_eV_per_atom": -0.345, "structure_is_from": "the Materials Project"}], "energy_above_that_mixture_meV_per_atom": 56}, "run_times": {"relaxation_and_ground_state": ["The learned potential PET-OMat, first guess at the structure, which DFT may not use (7 atoms): 7 s on 4 vCPUs (AMD EPYC).", "r²SCAN single point, 6 runs: from 8 s (7 atoms, 96 k-points, spin-polarised) to 25 s (7 atoms, 1,280 k-points, spin-polarised) on 4 vCPUs (AMD EPYC), summing to 92 s.", "r²SCAN single point, 12 runs (spin-polarised): from 12 s (14 atoms, 256 k-points, light settings) to 1.7 min (28 atoms, 320 k-points) on 16 vCPUs (AMD EPYC), summing to 5.5 min.", "r²SCAN relaxation, 4 runs (spin-polarised): from 9 s (7 atoms, 360 k-points, 5 steps) to 41 s (28 atoms, 120 k-points, 4 steps) on 16 vCPUs (AMD EPYC), summing to 93 s.", "r²SCAN single point, 2 runs (spin-polarised, light settings): 41 s (7 atoms, 8×8×8 k-mesh) and 68 s (14 atoms, 256 k-points) on 4 vCPUs (AMD EPYC).", "r²SCAN single point with band energies (28 atoms, 320 k-points, bands at 100 k-points, spin-polarised): 1.9 min on 16 vCPUs (AMD EPYC).", "Together these used 2.6 vCPU-hours."]}}